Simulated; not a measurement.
{"formula": "La2Ir4Ga3Sn", "space_group": "P-4m2", "property": "orbital make-up of the electronic states", "method": {"name": "r²SCAN, with Löwdin's projections of the states", "program": "our DFT code", "known_error": "In our tests on 61 crystals, our DFT code and VASP agreed within 0.05 eV on a centre and 1 point on a share nine times in ten, but another choice of orbitals often changes a share by 10 to 60% of itself, and typically moves a centre by 0.1 eV, or by 0.3 for an early metal's d and 0.7 for a metal's p."}, "notes": ["Our DFT code projects the states on free atoms' orbitals, made orthogonal by Löwdin's method, and our own script averages over energy, so counts and shares are approximate.", "A shell's centre is the mean energy of the middle 80% of its filled states, over all its element's atoms, and its marks are the means around their 10% and 90% points. Its count includes its share of the bonds, so a formally empty shell has one too.", "Energies are from the Fermi level, and states are counted down to −12 eV, or −17 for La 5d, Ga 4s, Ga 4p, Sn 5s and Sn 5p. A shell may have gaps between its marks, so its centre is a mean and needn't be a level. Weight in a distant band can pull a mark far out, and the centre too.", "Densities of states are of both spins, and are converged to about 5%, except beside narrow peaks and in dips. Those at the Fermi level are averaged over about 0.1 eV, so beside a steep edge they take in its tail.", "The rest of the states lies in shells that aren't named, such as most elements' outer s, or in no orbital, as between the atoms. Most metals' empty p shells aren't projected on, so their neighbours' counts and shares take in part of that weight.", "The d shell of La is wide enough to take in part of the neighbours' states, so its weight in the filled states and at the Fermi level can be too high.", "The f shell of La is empty in the free atom, so its count is mixed in from other states, and its weight in the filled states and at the Fermi level depends much on the projection.", "These states are calculated without spin–orbit coupling, which would split Ir 5d and Sn 5p."], "values": {"filled_shells": {"La 5d": {"electrons_per_atom": 2.0, "centre_eV": -2.95, "lower_mark_eV": -7.1, "upper_mark_eV": -0.5}, "La 4f": {"electrons_per_atom": 0.2, "centre_eV": -1.95, "lower_mark_eV": -4.5, "upper_mark_eV": -0.3}, "Ir 5d": {"electrons_per_atom": 8.1, "centre_eV": -2.61, "lower_mark_eV": -4.6, "upper_mark_eV": -1.3}, "Ga 4s": {"electrons_per_atom": 1.2, "centre_eV": -7.04, "lower_mark_eV": -8.8, "upper_mark_eV": -2.6}, "Ga 4p": {"electrons_per_atom": 2.1, "centre_eV": -3.33, "lower_mark_eV": -6.4, "upper_mark_eV": -0.7}, "Sn 5s": {"electrons_per_atom": 1.3, "centre_eV": -8.16, "lower_mark_eV": -10.0, "upper_mark_eV": -3.0}, "Sn 5p": {"electrons_per_atom": 2.5, "centre_eV": -3.84, "lower_mark_eV": -7.2, "upper_mark_eV": -0.7}}, "states_at_the_fermi_level_per_eV_per_atom": 0.51, "mean_states_per_eV_per_atom_in_ranges_from_the_fermi_level": {"−1.5 to 0 eV": 0.53, "−0.3 to 0 eV": 0.43, "0 to 0.3 eV": 0.55, "0 to 1.5 eV": 0.55}, "shares_at_the_fermi_level_percent": {"Ir 5d": 32, "La 5d": 23, "Ga 4p": 19, "Sn 5p": 11, "La 4f": 4, "Ga 4s": 3, "Sn 5s": 1, "the rest": 7}, "states_at_the_fermi_level_per_eV_per_atom_of_its_element": {"La 5d": 0.57, "La 4f": 0.093, "Ir 5d": 0.4, "Ga 4s": 0.056, "Ga 4p": 0.32, "Sn 5s": 0.046, "Sn 5p": 0.58}}, "structure": {"cell": {"a": 4.365, "c": 10.327}, "sites": [["La", "2g", 0, 0.5, 0.2335], ["Ir", "1a", 0, 0, 0], ["Ir", "1b", 0.5, 0.5, 0], ["Ir", "2g", 0, 0.5, 0.6387], ["Ga", "1c", 0.5, 0.5, 0.5], ["Ga", "2g", 0, 0.5, 0.8798], ["Sn", "1d", 0, 0, 0.5]], "relaxed_in": "r²SCAN", "starting_structure": "a calculated one from the Alexandria database"}, "ground_state": {"method": "r²SCAN", "program": "our DFT code", "energy_above_hull_meV_per_atom": 14, "magnetic_order": "none"}, "notes_on_the_results": {"notes": ["Within 1.5 eV of the Fermi level the density of states, per eV and atom and averaged over about 0.1 eV, is highest (0.93) at the lower end of that range. Within 1.5 eV of the Fermi level it is lowest (0.38) at −0.85 eV."]}, "run_times": {"this_property": ["Our DFT code, r²SCAN single point with density of states (10 atoms, 256 k-points, 1,575-point k-mesh for the density of states): 37 s on 16 vCPUs (AMD EPYC)."]}}